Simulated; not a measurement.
{"formula": "HoMoB4", "space_group": "Pbam", "property": "point defect", "of": {"defect": "Al on B's site", "site": ["B", "4h", 0.2132, 0.8139, 0.5]}, "method": {"name": "r²SCAN supercell at one k-point, searched from several starting structures in PBEsol, corrected for its size, and set against HSE06's band edges", "program": "VASP 6.6.1, with our DFT code for the band edges and the permittivity, and pydefect 0.10.1 for the correction"}, "notes": ["The remaining notes are on the crystal's structure and ground state.", "Ho is calculated as trivalent, with its 4f electrons held in the core, so their moment and levels are left out. Its PAW file is pslibrary's, regenerated with an added f projector that was set by agreement with VASP.", "In an intermetallic compound, boride, carbide or silicide of a transition metal, the gap in r²SCAN can be too wide as well as too narrow."], "caution": "Some of these results are doubtful; see the notes after them.", "values": {"host_band_gap_eV": 0.51, "stable_charges": [0], "transition_levels": [], "formation_energy_with_fermi_level_at_valence_band_top_eV": {"+2": 3.25, "+1": 2.68, "0": 2.35}, "formation_energy_with_fermi_level_in_mid_gap_eV": 2.35, "growth_for_these_energies": {"favours_the_defect": "most", "chemical_potentials_from_elements_at_0_K_eV": {"Al": -0.37, "B": -0.7}, "in_equilibrium_with": ["solid HoAl₂ from the Materials Project", "solid MoAlB from the Materials Project"]}}, "structure": {"cell": {"a": 6.003, "b": 11.597, "c": 3.609}, "sites": [["Ho", "4g", 0.1274, 0.1494, 0], ["Mo", "4g", 0.129, 0.4168, 0], ["B", "4h", 0.0238, 0.6937, 0.5], ["B", "4h", 0.1142, 0.5476, 0.5], ["B", "4h", 0.1333, 0.9682, 0.5], ["B", "4h", 0.2132, 0.8139, 0.5]], "relaxed_in": "r²SCAN", "starting_structure": "a calculated one from the Materials Project"}, "ground_state": {"method": "r²SCAN", "program": "our DFT code", "energy_above_hull_meV_per_atom": 0, "magnetic_order_without_4f_moments": "none"}, "notes_on_the_results": {"notes": ["Charges from +2 to −2 were calculated, in a supercell of 96 atoms whose images lie 9.4 Å apart. There, at one mean-value k-point, away from Γ, VASP relaxed 17 defect structures with PBEsol, and then, with r²SCAN, the best at each charge that the defect held. A relaxation stops, often at its first step in the second functional, once it is predicted to gain under 4 meV more in the first or 8 meV in the second, and that gain is counted. One that runs out of steps may have up to 50 meV left. The size correction (after Kumagai and Oba) uses a static permittivity of 29 to 35 by axis, from our DFT code's perturbation theory with r²SCAN. That functional gives this crystal a direct gap of only 0.46 eV, so the permittivity is a rough one, from a coarse k-mesh that avoids the points of high symmetry. Of three sites it is on the one that is lowest at a charge of 0, by 0.37 and 1.39 eV in PBEsol. Its other charges were started only there, and on another site its levels may differ. Of the four sites that B has, only three were calculated.", "Aligned by the mean electrostatic potential, HSE06's valence-band top lies 0.24 eV below r²SCAN's, and its conduction-band bottom 0.04 eV below r²SCAN's, whose gap is 0.31 eV with the supercell's settings. The 4f electrons of Ho are held in the core, so any band edge, level or trapping that they would bring is left out. Unless it is said below, a deep level stays put while those edges move, so its depth changes by that edge's shift.", "The defect is neutral at every Fermi level, with no level in the gap. No positive state was found to be stable in the gap (though the crossing (+1/0) lies only 0.33 eV inside the valence band).", "At a charge of 0, it has 3 B at 1.98 to 2.08 Å, where B had 3 B at 1.80 to 1.87 Å.", "At a charge of +2 and +1, where it isn't stable, the last carriers may be the band's own, which only so small a cell holds near the defect. An electron that might trap itself beside it wasn't sought. Only the nearest neighbours are listed, so longer bonds may be left out."], "on_the_method": {"known_error": "This sort of defect wasn't checked systematically, but donors' levels deeper than 0.1 eV were 0.4 eV from measured ones on average, and anion vacancies' 0.6 eV; formation energies were 0.5 eV off for Schottky and Frenkel pairs, nearly all in halides, and a like calculation of neutral oxygen vacancies was 0.8 eV off."}}, "run_times": {"this_property": ["Our DFT code, r²SCAN single point (24 atoms, 32 k-points): 18 s on 4 vCPUs (Intel Xeon).", "Our DFT code, HSE06 single point with band energies (24 atoms, 64 k-points, bands at 6 k-points): 5.6 min on 16 vCPUs (Intel Xeon).", "Our DFT code, r²SCAN single point with band energies (24 atoms, 72 k-points, bands at 4 k-points): 20 s on 4 vCPUs (Intel Xeon).", "Our DFT code, r²SCAN DFPT permittivity and Born charges with their ground state (24 atoms, 30 k-points): 70 s on 16 vCPUs (AMD EPYC).", "Our DFT code, r²SCAN DFPT Γ-point phonons with their ground state (24 atoms, 30 k-points): 23 min on 16 vCPUs (Intel Xeon).", "pydefect, finite-size charge corrections, 14 runs: 2 to 3 s each on 4 vCPUs (AMD EPYC), summing to 32 s.", "Its runs, timed or not, include those on the perfect crystal, and any on an element, but not those behind its hull of competing phases."]}}